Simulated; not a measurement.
{"formula": "Mn5Co6Si", "space_group": "Immm", "property": "orbital make-up of the electronic states", "method": {"name": "r²SCAN, with Löwdin's projections of the states", "program": "our DFT code", "known_error": "In our tests on 61 crystals, our DFT code and VASP agreed within 0.05 eV on a centre and 1 point on a share nine times in ten, but another choice of orbitals often changes a share by 10 to 60% of itself, and typically moves a centre by 0.1 eV, or by 0.3 for an early metal's d and 0.7 for a metal's p."}, "notes": ["Our DFT code projects the states on free atoms' orbitals, made orthogonal by Löwdin's method, and our own script averages over energy, so counts and shares are approximate.", "A shell's centre is the mean energy of the middle 80% of its filled states, over all its element's atoms, and its marks are the means around their 10% and 90% points. Its count includes its share of the bonds, so a formally empty shell has one too.", "Energies are from the Fermi level, and states are counted down to −12 eV, or −17 for Si 3p. A shell may have gaps between its marks, so its centre is a mean and needn't be a level. Weight in a distant band can pull a mark far out, and the centre too.", "Densities of states are of both spins, and are converged to about 5%, except beside narrow peaks and in dips. Those at the Fermi level are averaged over about 0.1 eV, so beside a steep edge they take in its tail.", "The rest of the states lies in shells that aren't named, such as most elements' outer s, or in no orbital, as between the atoms. Most metals' empty p shells aren't projected on, so their neighbours' counts and shares take in part of that weight.", "The remaining notes are on the crystal's structure and ground state.", "r²SCAN puts the magnetic metals Cr, Fe and Co too low in energy beside many of their compounds, so one that has been made can seem unstable, most of all where that element is among its competing phases.", "r²SCAN can give a metal moments that are too large, or that the real one lacks, and can choose the wrong order.", "r²SCAN's large moments on Mn made several metals' volumes over 5% too large in our tests."], "values": {"filled_shells": {"Mn 3d": {"electrons_per_atom": 5.8, "centre_eV": -2.21, "lower_mark_eV": -4.3, "upper_mark_eV": -0.7}, "Co 3d": {"electrons_per_atom": 7.9, "centre_eV": -1.94, "lower_mark_eV": -4.0, "upper_mark_eV": -0.7}, "Si 3p": {"electrons_per_atom": 3.2, "centre_eV": -4.46, "lower_mark_eV": -6.6, "upper_mark_eV": -1.4}}, "states_at_the_fermi_level_per_eV_per_atom": 0.49, "mean_states_per_eV_per_atom_in_ranges_from_the_fermi_level": {"−1.5 to 0 eV": 1.93, "−0.3 to 0 eV": 0.54, "0 to 0.3 eV": 0.49, "0 to 1.5 eV": 0.29}, "shares_at_the_fermi_level_percent": {"Co 3d": 47, "Mn 3d": 44, "Si 3p": 2, "the rest": 8}, "states_at_the_fermi_level_per_eV_per_atom_of_its_element": {"Mn 3d": 0.51, "Co 3d": 0.46, "Si 3p": 0.1}}, "structure": {"cell": {"a": 3.99, "b": 5.658, "c": 11.981}, "sites": [["Mn", "2a", 0, 0, 0], ["Mn", "4i", 0, 0, 0.3336], ["Mn", "4j", 0.5, 0, 0.1663], ["Co", "4h", 0, 0.2451, 0.5], ["Co", "8l", 0, 0.2528, 0.1653], ["Si", "2d", 0.5, 0, 0.5]], "relaxed_in": "r²SCAN", "starting_structure": "a calculated one from the Alexandria database"}, "ground_state": {"method": "r²SCAN", "program": "our DFT code", "energy_above_hull_meV_per_atom": 49, "magnetic_order": "ferromagnetic"}, "notes_on_the_results": {"notes": ["Within 1.5 eV of the Fermi level the density of states, per eV and atom and averaged over about 0.1 eV, is highest (3.44) at −1.15 eV. It stays above half of that from −1.68 to −0.83 eV. Within 1.5 eV of the Fermi level it is lowest (0.20) at +0.75 eV."]}, "run_times": {"this_property": ["Our DFT code, r²SCAN single point with density of states (12 atoms, 9×9×9 k-mesh, 17×17×17 k-mesh for the density of states, spin-polarised): 2.0 min on 16 vCPUs (AMD EPYC)."]}}